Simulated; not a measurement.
{"formula": "Re2Al", "space_group": "I4/mmm", "property": "relaxed structure and ground state", "method": {"name": "vdW-DF3-opt2", "program": "VASP 6.6.1", "in_general": "The crystal is relaxed with density functional theory in VASP, a plane-wave PAW code, using vdW-DF3-opt2, a nonlocal van der Waals functional, with spin. DFT starts from a learned potential's guess (PET-MAD or PET-OMat) where that lies near the starting structure, and from the starting structure too where the guess goes far. A few collinear magnetic orders are tried wherever a moment survives, and the relaxation keeps the starting symmetry unless such an order lowers it. All this is at 0 K, for perfectly ordered crystals, without zero-point energy, spin–orbit coupling or a Hubbard U. VASP gives the energies, forces and stresses, and our own optimiser moves the atoms and the cell, with the stress corrected for the finite cutoff."}, "structure": {"cell": {"a": 2.984, "c": 9.614}, "sites": [["Re", "4e", 0, 0, 0.3312], ["Al", "2a", 0, 0, 0]], "relaxed_in": "vdW-DF3-opt2", "starting_structure": "a calculated one from the Materials Project", "before_relaxation": {"space_group": "I4/mmm", "cell": {"a": 2.994, "c": 9.54}, "sites": [["Re", "4e", 0, 0, 0.331], ["Al", "2a", 0, 0, 0]]}}, "values": {"volume_Å3_per_atom": 14.26, "density_g_per_cm3": 15.5, "formation_energy_eV_per_atom": -0.243, "band_gap_eV": 0.0, "magnetic_order": "none"}, "notes_on_the_results": {"notes": ["Relaxed Re₂Al: space group I4/mmm, 3 atoms in the primitive cell, 14.26 Å³ per atom, 15.50 g/cm³", "Neighbours: Re has 9 Re (4 at 2.62, 4 at 2.98 and 1 at 3.25 Å) and 4 Al at 2.66 Å [1 more Al at 3.18 Å]. Al has 8 Re at 2.66 Å and 4 Al at 2.98 Å.", "Formation energy: −0.243 eV per atom, from hcp Re (space group P6_3/mmc) and fcc Al (space group Fm-3m).", "Magnetism: no moments. No lower state came from starting with parallel spins.", "Band gap (vdW-DF3-opt2): none, so it is a metal. The density of states at the Fermi level, averaged over about 0.1 eV, is 0.47 per eV per atom."]}, "run_times": {"this_calculation": ["VASP, vdW-DF3-opt2 single point, 3 runs (3 atoms, light settings): from 14 s (512 k-points) to 29 s (512 k-points, spin-polarised) on 16 vCPUs (AMD EPYC), summing to 68 s.", "The learned potential PET-OMat, finite-difference Hessian to precondition DFT's relaxation, 2 runs (3 atoms): 7 to 9 s each on 4 vCPUs (Intel Xeon).", "VASP, vdW-DF3-opt2 relaxation, 2 runs (3 atoms, 4 steps): 47 s (512 k-points) and 2.8 min (2,700 k-points) on 16 vCPUs.", "VASP, vdW-DF3-opt2 single point with band energies (3 atoms, 1,125 k-points, bands at 256 k-points): 36 s on 16 vCPUs (AMD EPYC).", "Together these used 87 vCPU-minutes."]}}